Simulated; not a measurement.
{"formula": "Cd3ZnO4", "space_group": "Cmmm", "property": "lattice thermal conductivity", "of": {"temperature_K": 300}, "method": {"name": "harmonic phonons by finite displacements in r²SCAN", "program": "Our DFT code for the forces and phonopy 4.13 for the interpolation, with our own scripts for the force constants and sums", "known_error": "In our tests of r²SCAN, 11 of 136 crystals with a measured structure had an imaginary mode, and in 7 crystals whose lowest mode was at 20i to 73i cm⁻¹, VASP's lay within 9 cm⁻¹ of it."}, "notes": ["Wavevectors q are in the reciprocal axes of the conventional cell.", "The remaining notes are on the crystal's structure and ground state.", "The gap of an oxide of Zn, Cd, In or tetravalent Sn in r²SCAN is often half the real one."], "caution": "Some of these results are doubtful; see the notes after them.", "structure": {"cell": {"a": 6.528, "b": 9.164, "c": 3.277}, "sites": [["Cd", "2a", 0, 0, 0], ["Cd", "4f", 0.25, 0.25, 0.5], ["Zn", "2b", 0.5, 0, 0], ["O", "4h", 0.2558, 0, 0.5], ["O", "4i", 0, 0.272, 0]], "relaxed_in": "r²SCAN", "starting_structure": "a calculated one from the Alexandria database"}, "values": {"conductivity_W_per_m_K": null}, "ground_state": {"method": "r²SCAN", "program": "our DFT code", "energy_above_hull_meV_per_atom": 71, "magnetic_order": "none"}, "notes_on_the_results": {"notes": ["No conductivity was calculated, since the Boltzmann equation needs every phonon to be real.", "With so small a gap the electrons are smeared by 0.15 eV, as a metal's are, which can put some of them across it.", "There are imaginary modes at 1 of the 6 wavevectors that were calculated. The lowest calculated mode is 26i cm⁻¹ at q = (1/2, 1/2, 0). It has 84% of its kinetic energy on Zn and 13% on O, and moves the atoms mostly along c. Zn moves furthest. So the crystal would distort at 0 K, unless zero-point motion prevents it. Heat can make such a structure stable, which harmonic phonons can't show.", "The remaining notes are on the crystal's structure and ground state.", "Another structure of this formula, one from Alexandria in space group Pmn2_1, lies 9 meV per atom below the crystal."]}, "run_times": {"this_property": ["Our DFT code, r²SCAN single point (8 atoms, 960 k-points): 21 s on 4 vCPUs (AMD EPYC).", "Our DFT code, r²SCAN single point, 53 runs: from 12 s (8 atoms, 960 k-points) to 85 s (16 atoms, 1,000 k-points) on 16 vCPUs, summing to 35 min.", "phonopy, phonon spectrum and thermal properties from given force constants (8 atoms): 2 s on 4 vCPUs (Intel Xeon).", "phonopy, phonon density of states from given force constants (8 atoms): 1 s on 4 vCPUs (Intel Xeon).", "Together these used 9.3 vCPU-hours."]}}